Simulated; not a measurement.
{"formula": "RbKCd2Br6", "space_group": "C2/c", "property": "relaxed structure and formation energy", "method": {"name": "r²SCAN+rVV10", "program": "dft"}, "notes": ["A learned potential took the relaxation's first steps, and DFT finished it. No distortion of lower symmetry was looked for, except any that an order of spins or orbitals brings, so the crystal may be unstable against one.", "The hull is built from a list of measured and predicted phases of these elements, in the same method. Most of those were relaxed by a learned potential and then loosely by DFT, which in a few left the potential's cell as it was.", "A label such as Br1 counts that element's sites, in the structure's order.", "The formation energy is relative to bcc Rb, bcc K, hcp Cd and solid Br₂.", "Our list of phases has no other structure of this formula, so none was compared.", "The gap of a halide in r²SCAN+rVV10 is typically 25 to 35% too narrow, by our tests."], "caution": "Some of these results are doubtful; see the notes after them.", "values": {"formation_energy_eV_per_atom": -1.367, "energy_above_hull_meV_per_atom": 88, "cohesive_energy_eV_per_atom": 2.7, "band_gap_eV": 3.16, "gap_is_direct": true, "least_direct_gap_eV": 3.16, "density_g_per_cm3": 4.15, "volume_Å3_per_atom": 33.13, "magnetic_order": "none", "dimensions_of_bonding": 3, "is_polar": false, "nearest_neighbours_Å": {"Cd–Br": 2.59, "K–Br": 3.25, "Rb–Br": 3.3}, "neighbours": {"Rb": "8 Br (6 at 3.30 to 3.34 and 2 at 3.92 Å) and 2 Rb at 3.92 Å [RbBr₈ cube]", "K": "8 Br at 3.25 to 3.70 Å", "Cd": "5 Br at 2.59 to 2.98 Å", "Br1": "1 Cd at 2.59 Å, 2 Rb at 3.30 and 3.33 Å and 1 K at 3.31 Å", "Br2": "2 Cd at 2.67 and 2.98 Å (97° apart), 2 Rb at 3.34 and 3.92 Å and 1 K at 3.49 Å", "Br3": "2 Cd at 2.64 and 2.91 Å (116° apart) and 2 K at 3.25 and 3.70 Å"}, "lowest_mixture_of_other_formulas": [{"formula": "KCdBr3", "space_group": "Pnma", "share_of_atoms": 0.5, "formation_energy_eV_per_atom": -1.446, "structure_is_by_analogy": true}, {"formula": "RbCdBr3", "space_group": "Pnma", "share_of_atoms": 0.5, "formation_energy_eV_per_atom": -1.463, "structure_is_from": "the Materials Project"}], "energy_above_that_mixture_meV_per_atom": 88}, "structure": {"cell": {"a": 14.929, "b": 11.69, "c": 7.716, "beta": 100.29}, "sites": [["Rb", "4e", 0, 0.0291, 0.25], ["K", "4e", 0, 0.6642, 0.25], ["Cd", "8f", 0.2286, 0.3842, 0.1715], ["Br", "8f", 0.1325, 0.1552, 0.5833], ["Br", "8f", 0.1471, 0.1857, 0.0727], ["Br", "8f", 0.1366, 0.4691, 0.448]], "relaxed_in": "r²SCAN+rVV10", "before_relaxation": {"source": "a calculated one from the Alexandria database", "space_group": "C2/c", "cell": {"a": 14.945, "b": 14.727, "c": 7.776, "beta": 99.54}, "sites": [["Rb", "4e", 0, 0.0998, 0.25], ["K", "4e", 0, 0.7036, 0.25], ["Cd", "8f", 0.2077, 0.4127, 0.2752], ["Br", "8f", 0.1159, 0.0974, 0.6727], ["Br", "8f", 0.1295, 0.2699, 0.1265], ["Br", "8f", 0.1468, 0.4401, 0.5815]]}}, "notes_on_the_results": {"notes": ["The crystal's relaxation moved far from the starting structure.", "Through its 5 Br, Cd shares an edge with 1 Cd, and corners with 2 Cd (Cd–Br–Cd 116°). That count leaves out Rb and K.", "No moments survive from a start with parallel spins.", "The band gap is direct, at Γ."], "on_the_method": {"known_error": "On compounds with a large volume per atom in our tests, it missed measured formation enthalpies by 0.06 eV per atom and volumes by 1.7% on average. Its competing phases and elements may have used any of our builds. Put on one zero, their energies agreed within 0.13 meV per atom in nine of ten, but about one magnetic run in fifty ended in another state."}}, "run_times": {"relaxation_and_ground_state": ["The learned potential PET-MAD, first guess at the structure, which DFT may not use (20 atoms): 12 s on 4 vCPUs (AMD EPYC).", "r²SCAN+rVV10 single point, 2 runs (20 atoms): 12 s (12 k-points, spin-polarised) and 14 s (60 k-points) on 16 vCPUs (Intel Xeon).", "r²SCAN+rVV10 relaxation, 2 runs (20 atoms): 7 s (18 k-points, 2 steps) and 43 s (12 k-points, 19 steps) on 16 vCPUs (Intel Xeon).", "r²SCAN+rVV10 single point with band energies, 2 runs (20 atoms, 18 k-points): 5 s (bands at 5 k-points) and 22 s (bands at 58 k-points) on 16 vCPUs (Intel Xeon).", "Together these used 28 vCPU-minutes."]}}